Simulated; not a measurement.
{"formula": "Ti2Pt4Cu3", "space_group": "C2/m", "property": "Bader charges", "method": {"name": "r²SCAN, with Bader's analysis of the density", "program": "our DFT code", "known_error": "In our tests on over 100 crystals, our DFT code's and VASP's mean charges of an element differed by 0.01 e in the median, and by about 0.3 e at most, in perchlorates, where our DFT code's match a calculation with all the electrons."}, "notes": ["Sites are numbered by element in the order of the structure's list, and are given only where an element's atoms differ by 0.05 e or more.", "A Bader charge is not an oxidation state: in a salt it's usually smaller, and in an alloy it also counts how the atoms share the space.", "Our own script averages the atoms' charges, and gives any maximum of the density on a bond between two like atoms of a non-metal or metalloid to those atoms.", "Electrons between the atoms, as in an electride, count as an atom's unless the density has a maximum there.", "The values leave out spin–orbit coupling."], "structure": {"cell": {"a": 8.403, "b": 3.878, "c": 8.048, "beta": 106.08}, "sites": [["Ti", "4i", 0.3288, 0, 0.7741], ["Pt", "4i", 0.0126, 0, 0.3337], ["Pt", "4i", 0.3356, 0, 0.112], ["Cu", "2a", 0, 0, 0], ["Cu", "4i", 0.3386, 0, 0.4507]], "relaxed_in": "r²SCAN", "starting_structure": "a calculated one from the Alexandria database"}, "values": {"mean_charges_e": {"Ti": 1.62, "Pt": -0.87, "Cu": 0.08}, "charges_of_unlike_sites_e": {"Cu1": 0.16, "Cu2": 0.04}, "mean_basin_volumes_Å3": {"Ti": 8.9, "Pt": 18.5, "Cu": 11.4}}, "ground_state": {"method": "r²SCAN", "program": "our DFT code", "energy_above_hull_meV_per_atom": 58, "magnetic_order": "none"}, "run_times": {"this_property": ["Our DFT code, r²SCAN single point with Bader charges (9 atoms, 768 k-points): 21 s on 16 vCPUs (AMD EPYC)."]}}